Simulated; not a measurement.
{"step": "SiH3Cl* → SiH3* + Cl*", "covered_by": "Si*, 12 in the cell, or 8.9 a nm²", "face": "Mo₃Si(110)", "about": "Part of a network of reactions for the thermal atomic layer deposition of Mo3Si on itself. The slab was cut from the crystal at rev-vdW-DF2's lattice (a = 4.891 Å), and is 6.7 Å thick, with its lowest 44% of atoms held and Si outermost. In rev-vdW-DF2 it had the lowest surface energy of 15 endings of 5 low-index faces that aren't polar, each in its smallest cell, at chemical potentials midway between those of the film's equilibria with its two neighbouring solids. In rev-vdW-DF2's tests of this slab with Cl, CO and an adatom, a finer k-mesh than the energies' moved an energy of adsorption by up to 0.008 eV (0.5%), a wider cell (where the site was the same) by 0.005 eV (0.3%), and more held layers by 0.05 eV (3.1%), where the percentages are of those energies' mean size.", "method": "Plane-wave PAW DFT in our DFT code. rev-vdW-DF2 made the structures and vibrations, from starts that learned potentials proposed, and r²SCAN+rVV10, optB88-vdW and RPBE are single points on those structures. optB88-vdW is close kin to rev-vdW-DF2, so their agreement shows little. RPBE has no dispersion, so it binds large fragments too weakly, to the slab and to each other. A star marks what is adsorbed. Energies are electronic, with no zero-point energy unless they say so. PET-MAD ran with D3 dispersion. The slab is Mo48Si24, with its lowest 32 atoms held, in a cell of 1.35 nm² by 25 Å, with a dipole correction. Its k-mesh is 2×2 shifted for structures and 3×3 shifted for energies, which are extrapolated from a Gaussian smearing of 0.2 eV. Each energy had a search for lower electronic states. rev-vdW-DF2's also tested for a magnet, and the other methods have spin only where it found one. In a bond or a structure the slab's atoms are marked (s) and the layer's (l), and z is from the slab's highest atom under the layer alone. Atoms count as bonded within 1.22 times the sum of their covalent radii plus 0.1 Å, and hollows of different stacking aren't told apart. Wavenumbers are with the slab held still, so by the reduced mass the stretch of a bond to one of its atoms is too low, by up to about half where that atom is much the lighter. The layer is held still too, so the stretch of a heavy atom's bond to one of its light atoms can be several times too low. The layer serves as the surface. Its atoms stay near their places in the lowest arrangement found in which all touch the slab, and none of the slab's moves by over about 1.8 Å. Each energy is taken against that layer alone. Whatever the equation names is added to the whole layer. Whether such a layer would form, or last at a process's temperature, isn't tested here. Each reactant and product is at its lowest found, in a cell of its own with the whole layer. But SiH3Cl* was sought by landing the free molecule, so a lower form may lie behind a barrier. A path may pass through such a form, and the values still count from the given one.", "the_layer_alone_in_rev-vdW-DF2": {"copies_by_their_bonds": {"Si to 3 Mo and 2 Si": 6, "Si to 2 Mo and 2 Si": 4, "Si to 3 Mo and 1 Si": 2}, "contacts_of_bonding_length_between_copies": {"Si–Si": 9}}, "search": "The learned potential PET-MAD began 18 scans and 40 guesses with the bonds half made, and refined the lowest. DFT tried 2 of its lowest paths, and a lower one may exist. Moves between sites are taken to be faster than the step.", "known_errors": ["Against 15 barriers of small molecules on Ru, Rh, Ir and NiAl, derived from measurements (three are those of functionals that match molecular beams, one of them RPBE), the mean absolute error was 0.41 eV (46% of the mean size) in rev-vdW-DF2, 0.50 (55%) in r²SCAN+rVV10, 0.35 (39%) in optB88-vdW and 0.16 (18%) in RPBE. On average rev-vdW-DF2 put the 7 from the gas 0.56 eV (77%) too low, the 5 splittings on the surface 0.29 eV (31%) too low and the 3 recombinations 0.28 eV (22%) too high. In rev-vdW-DF2, 29 differences between them of over 0.2 eV (0.87 on average) were 58% off, and 86% had the right sign. So rev-vdW-DF2 missed our pass mark (0.2 eV and 25%, with differences under 50% off and 85% right in sign). RPBE met it. Trends between faces are barely tested. No measured case had a halogen, a precursor or a large ligand, or was on Mo or a silicide.", "That check is of clean faces. Among spectators only two values were checked, water's binding among O on Ru and CO's barrier to burning among O on Rh (with 0.44 of a layer, against the measured 0.5), and the mean absolute error was 0.18 eV (20% of the mean size) in rev-vdW-DF2, 0.33 (37%) in r²SCAN+rVV10, 0.18 (21%) in optB88-vdW and 0.27 (30%) in RPBE. These are too few for a pass.", "A lower arrangement may exist. A fragment that is no step's reactant has seldom had such a start.", "Of 161 random states and tops on covered faces, a search twice as long from another seed found one lower by over 0.1 eV for 29 (18%), by 1.12 eV at most, and only a higher one for 25. It found one for 1 of the 2 that had none.", "In 14 random cases with no spin in the narrower cells, VASP's r²SCAN+rVV10 gave the saddles' heights over their two ends within 0.008 eV of this program's on average (1.0% of their mean size), and 0.04 eV at worst."], "outcome": "The top is a saddle that was converged on DFT's forces, with a negative curvature along its mode. DFT relaxations from its two sides gave the structures before and after it. Those could stop at 0.05 eV/Å, so either may be a shelf and no true minimum.", "top_above_the_reactants_eV": {"covered": {"rev-vdW-DF2": 0.48, "r²SCAN+rVV10": 0.45, "optB88-vdW": 0.55, "RPBE": 0.61, "range": "0.16 eV, 31% of their mean size (0.10 eV without RPBE)"}, "clean": {"rev-vdW-DF2": 0.22, "r²SCAN+rVV10": 0.23, "optB88-vdW": 0.24, "RPBE": 0.29}}, "top_above_the_free_molecule_eV": {"covered": {"rev-vdW-DF2": 0.08, "r²SCAN+rVV10": 0.06, "optB88-vdW": 0.07, "RPBE": 0.79, "range": "0.73 eV, 292% of their mean size (0.02 eV without RPBE)", "signs": "agree"}, "clean": {"rev-vdW-DF2": -1.36, "r²SCAN+rVV10": -1.46, "optB88-vdW": -1.19, "RPBE": -0.61}}, "top_above_the_products_eV": {"covered": {"rev-vdW-DF2": 1.31, "r²SCAN+rVV10": 1.53, "optB88-vdW": 1.33, "RPBE": 1.48, "range": "0.22 eV, 16% of their mean size (0.22 eV without RPBE)"}, "clean": {"rev-vdW-DF2": 0.13, "r²SCAN+rVV10": 0.14, "optB88-vdW": 0.11, "RPBE": 0.05}}, "reaction_energy_eV": {"covered": {"rev-vdW-DF2": -0.83, "r²SCAN+rVV10": -1.09, "optB88-vdW": -0.78, "RPBE": -0.88, "range": "0.31 eV, 35% of their mean size (0.31 eV without RPBE)", "signs": "agree"}, "clean": {"rev-vdW-DF2": 0.08, "r²SCAN+rVV10": 0.09, "optB88-vdW": 0.13, "RPBE": 0.23}}, "rise_of_the_top_from_the_clean_face_eV": {"rev-vdW-DF2": 1.44, "r²SCAN+rVV10": 1.52, "optB88-vdW": 1.26, "RPBE": 1.39, "range": "0.26 eV, 19% of their mean size (0.26 eV without RPBE)", "signs": "agree"}, "rates": {"about": "By transition-state theory, at kT/h over the highest in free energy of the top and the two sides, with no tunnelling, diffusion or count of equivalent paths. Where two fragments meet, a constant is per site, and is to be multiplied by both coverages. The adsorbate's atoms vibrate harmonically on a rigid slab, with imaginary modes and those under 50 cm⁻¹ raised to that, which understates the entropy of what is loosely bound. They leave out the layer's own vibrations and the entropy of its arrangements.", "°C": [200, 300, 400], "forward": {"rev-vdW-DF2_zero_point_change_to_the_top_eV": -0.01, "rev-vdW-DF2_prefactor_over_the_top_at_300_°C_per_s": "2.4e+11", "log10_rate_constant_per_s": {"rev-vdW-DF2": [6.4, 7.3, 7.9], "r²SCAN+rVV10": [6.8, 7.6, 8.1], "optB88-vdW": [5.6, 6.6, 7.4], "RPBE": [5.1, 6.2, 7.0], "range": [1.7, 1.4, 1.1], "range_without_RPBE": [1.2, 1.0, 0.7]}}, "backward": {"rev-vdW-DF2_zero_point_change_to_the_top_eV": 0.01, "rev-vdW-DF2_prefactor_over_the_top_at_300_°C_per_s": "1.3e+12", "log10_rate_constant_per_s": {"rev-vdW-DF2": [-1.9, 0.5, 2.3], "r²SCAN+rVV10": [-4.3, -1.4, 0.6], "optB88-vdW": [-2.1, 0.4, 2.1], "RPBE": [-3.8, -1.0, 1.0], "range": [2.4, 1.9, 1.7], "range_without_RPBE": [2.4, 1.9, 1.7]}}, "from_the_gas": {"about": "Of an ideal gas that is trapped at every collision, and then either leaves or takes this step, on 15 sites a nm².", "collisions_per_site_and_s_at_10_Pa": [9900.0, 9000.0, 8300.0], "log10_chance_per_collision": {"rev-vdW-DF2": [-4.7, -4.4, -4.1], "r²SCAN+rVV10": [-4.5, -4.2, -4.0], "optB88-vdW": [-4.6, -4.3, -4.0], "RPBE": [-12.2, -10.6, -9.4], "range": [7.7, 6.4, 5.4], "range_without_RPBE": [0.2, 0.2, 0.1]}}}, "in_rev-vdW-DF2": {"apart": {"SiH3Cl*": "no bond to the slab", "Cl*": "Cl to 1 Si", "SiH3*": "Si to 1 Si"}, "along_the_path": {"before": {"eV_against_the_top_on_the_structures_mesh": -0.38, "parting_Si1–Cl5_Å": 2.08, "bonded": "no bond to the slab"}, "top": {"eV_against_the_top_on_the_structures_mesh": 0.0, "parting_Si1–Cl5_Å": 2.25, "bonded": "Si to 1 Si; Cl to 1 Si"}, "after": {"eV_against_the_top_on_the_structures_mesh": -1.34, "parting_Si1–Cl5_Å": 3.91, "bonded": "Si to 1 Si; Cl to 1 Si"}}, "at_the_top": {"bonds_to_the_slab_Å": {"Si1–Si(l)": [2.85], "Cl5–Si(l)": [2.62]}, "own_bonds_Å": {"Si1–H2": 1.48, "Si1–H3": 1.49, "Si1–H4": 1.49, "Si1–Cl5": 2.25}, "bader_charge_e": -0.1, "bader_charges_e": {"Si1": 2.49, "H2": -0.65, "H3": -0.64, "H4": -0.63, "Cl5": -0.67}, "work_function_eV": {"the_layer_alone": 4.97, "with_it": 4.75}, "wavenumbers_cm-1": "120i 33 75 133 164 173 266 634 743 769 793 876 2093 2186 2205", "structure_Å": "Si1 0.00 0.00 3.39; H2 -0.42 -1.15 2.55; H3 0.54 1.30 2.92; H4 -0.63 0.05 4.73; Cl5 2.04 -0.88 3.77; Si(l) -1.88 1.00 1.49; Si(l) 2.17 -2.00 1.41"}}, "notes": ["SiH3Cl* is bound differently on the clean face (Si to 2 Mo and 2 Si; H to 1 Mo (×2)), so the two faces' values are of unlike states.", "SiH3Cl* is taken as it lands from the gas, with no full bond from its Si to the slab. A form with one may be much lower, and may be the one in which it lands on another face.", "The two faces' tops are bound in unlike ways, so their difference includes a change of path.", "In RPBE the reactant lies above the free molecule at this structure, so barriers and rates from that state mean little there."], "run_times": ["a search for a fragment's layers with the learned potential PET-MAD (104 atoms): 2,033 s on 16 vCPUs (AMD EPYC).", "anneals by molecular dynamics, and relaxations with a learned potential, and not DFT (84 atoms): 94 s on one shared H100.", "relaxations with a learned potential, and not DFT (84 atoms): 1 s on one shared H100.", "rev-vdW-DF2 relaxation of a slab in our DFT code, 5 runs (84 atoms): 54 to 101 s each on 16 vCPUs (AMD EPYC).", "rev-vdW-DF2 single point on a slab in our DFT code, with a search for lower electronic states, 4 runs (84 to 89 atoms): 22 to 1,038 s each on 16 vCPUs (AMD EPYC, Intel Xeon).", "a search for a fragment's poses with the learned potential PET-MAD (89 atoms): 270 s on 16 vCPUs (Intel Xeon).", "a search for a step's saddles with the learned potential PET-MAD (89 atoms): 1,833 s on 16 vCPUs (AMD EPYC).", "rev-vdW-DF2 search for a saddle and its ends in our DFT code, with the learned potential PET-MAD choosing the steps (89 atoms): 825 s on 16 vCPUs (Intel Xeon).", "r²SCAN+rVV10 single point on a slab in our DFT code, with a search for lower electronic states, 2 runs (84 to 89 atoms): 233 to 359 s each on 16 vCPUs (Intel Xeon).", "optB88-vdW single point on a slab in our DFT code, with a search for lower electronic states, 2 runs (84 to 89 atoms): 70 to 118 s each on 16 vCPUs (Intel Xeon).", "RPBE single point on a slab in our DFT code, with a search for lower electronic states, 2 runs (84 to 89 atoms): 39 to 61 s each on 16 vCPUs (AMD EPYC, Intel Xeon).", "rev-vdW-DF2 force constants of an adsorbate by finite differences in our DFT code (89 atoms): 674 s on 16 vCPUs (Intel Xeon)."]}